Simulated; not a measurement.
{"conductor": "W (bcc)", "boundary": "Σ3 (111)[1-10] symmetric tilt boundary", "disorientation_deg": 60.0, "guest": "Mg", "series": ["The resistance that guests add to the Σ3 (111)[1-10] symmetric tilt boundary of W (bcc)", "The resistance that Mg adds to conductors' grain boundaries"], "method": "Landauer transmission at zero bias between two semi-infinite perfect crystals, from plane-wave PAW DFT in our DFT code, in r²SCAN, PBEsol, LAK (the meta-GGA of Lebeda, Aschebrock and Kümmel) and PBEsol+SOC (with spin–orbit coupling), all on one structure. The junction's potential comes from a slab of 53 atoms, with about 15 Å or more of each crystal, k-points that span 38 Å or more, a Gaussian smearing of 0.1 eV and no search for lower electronic states. Each crystal's potential comes from a bulk run of its own. The plane waves fade out smoothly around 330 eV in r²SCAN, 330 eV in PBEsol, 570 eV in LAK and 330 eV in PBEsol+SOC. The conductance per area, G, is averaged over the electrons' energies at 300 K, with the atoms at rest, and is summed over 1,892 inequivalent k-points in r²SCAN, which the program refined. With G₁ and G₂ the perfect crystals' ballistic conductances, the specific resistance is 1/G − (1/G₁ + 1/G₂)/2, a formula that takes the arriving electrons' directions to be randomised. 1 fΩ m² is 10⁻¹⁵ Ω m². Those sizes and methods are of the cell with 5.75 guests per nm². The clean boundary has the same cutoffs, in its own repeat.", "structure_found_by": "The clean boundary is flat, ordered and at 0 K. 3,312 trials on interatomic potentials, ranked by the learned potential PET-MAD, proposed its forms. r²SCAN relaxed the best in a periodic bicrystal, whose boundaries are about 14 Å apart, and this is the lowest that ended soundly, or the simplest that ties with it. It was then set between two perfect crystals at r²SCAN's lattice, which were held at the offset of that bicrystal's grains, and r²SCAN relaxed the 20 Å between them again, in a slab with about 7 Å or more of each. At 1.44 guests per nm², a learned potential proposed the guest's sites, r²SCAN relaxed 6 of them, and the lowest sound one was taken. Each denser cell starts from that site in a smaller repeat, with no new search, so it needn't be the lowest form at its coverage, and whether it would form wasn't calculated. Every cell was relaxed as a bicrystal with guests at one of its two boundaries, whose grains could part and slide, and then between perfect crystals as the clean one was. The guests are an ordered array, and not a random one. The dilute guest had no moment over 0.1 μB, so no cell has spin.", "tests": "On 15 ordered grain boundaries in 11 conductors, 25 Å of each crystal in the slab changed the resistance by at most 0.5%. Relaxing a region about 10 Å thicker around each of those boundaries changed its resistance by at most 2%. As a second code, SIESTA with TBtrans repeated 200 of our smaller ordered boundaries in PBEsol, on the same structures and by the same formula. Of those, 95 had a guest, and 183 were drawn at random. It gave no result on 2 more. Our DFT code's whole resistance differed from SIESTA's by a median 1.3%, and by at most 20%. In seven null tests, in which the guest was the host's own atom in a shaken supercell, the resistance came within 1.5% of the clean boundary's, and our margin for a real change is twice that. Without the refined run, what the guests add in the main method moved by a median 0.2% of the clean boundary's resistance, and by at most 3%, in 51 cells of 19 cases. A null test at copper's coherent twin was then 3.6% off, so without that run the margin is 7% at a boundary that reflects under a tenth.", "lab_check": "We found no usable measurement of what a known amount of an impurity adds to a boundary's resistance. On elemental metals' clean boundaries this method missed its lab check, as in earlier studies, since real polycrystals resisted up to several times as much.", "the_dilute_site": {"about": "In r²SCAN, PBEsol and RPBE, on r²SCAN's structures, scaled to each method's lattice, at a fixed length and at 0 K. A negative energy favours the boundary over the guest's lowest site in the bulk. In 20 tests, twice the area moved such an energy by about 0.04 eV on average (3 to 6% of the mean size), and by 0.2 eV at most. The lab check above isn't of these energies.", "sort": "in place of W", "distance_from_the_boundary's_plane_A": 0.0, "segregation_energy_eV": {"r²SCAN": -0.77, "PBEsol": -0.64, "RPBE": -0.67}}, "by_coverage": [{"guests_per_nm2": 1.44, "guests'_spacing_along_their_rows_and_between_those_A": [9.0, 7.7], "doubts": ["Some of these results are doubtful; see the notes after them."], "results": {"r²SCAN": {"specific_resistance_fOhm_m2": 1.42, "conductance_per_fOhm_m2": 0.3836, "perfect_crystal's_ballistic_conductance_per_fOhm_m2": 0.845, "percent_of_channels_reflected": 54.6, "program's_estimate_of_the_k_sum's_error_in_the_conductance_percent": 0.9}, "PBEsol": {"specific_resistance_fOhm_m2": 1.34, "conductance_per_fOhm_m2": 0.4136, "perfect_crystal's_ballistic_conductance_per_fOhm_m2": 0.93, "percent_of_channels_reflected": 55.5, "program's_estimate_of_the_k_sum's_error_in_the_conductance_percent": 1.0}, "LAK": {"specific_resistance_fOhm_m2": 1.66, "conductance_per_fOhm_m2": 0.3313, "perfect_crystal's_ballistic_conductance_per_fOhm_m2": 0.737, "percent_of_channels_reflected": 55.1, "program's_estimate_of_the_k_sum's_error_in_the_conductance_percent": 0.8}, "PBEsol+SOC": {"specific_resistance_fOhm_m2": 1.45, "conductance_per_fOhm_m2": 0.3682, "perfect_crystal's_ballistic_conductance_per_fOhm_m2": 0.791, "percent_of_channels_reflected": 53.5, "program's_estimate_of_the_k_sum's_error_in_the_conductance_percent": 0.8}}, "clean_boundary's_specific_resistance_fOhm_m2": {"r²SCAN": 1.47, "PBEsol": 1.41, "LAK": 1.67, "PBEsol+SOC": 1.44}, "added_resistance_fOhm_m2": {"r²SCAN": -0.05, "PBEsol": -0.07, "LAK": -0.01, "PBEsol+SOC": 0.01}, "added_as_percent_of_the_clean": {"r²SCAN": -3, "PBEsol": -5, "LAK": -1, "PBEsol+SOC": 1}, "agreement": "The change is within our margin of 3% in some of the methods.", "in_r²SCAN": {"guest's_neighbours_within_1.25_times_its_shortest_bonds_A": {"W": [2.91, 2.91, 2.93, 2.93, 2.93, 2.93, 2.93, 2.93, 3.26, 3.26, 3.26, 3.26, 3.26, 3.26]}, "widening_over_the_clean_boundary_A": 0.01, "grains'_slide_from_the_start_A": 0.0, "largest_change_in_a_distance_under_3.5_A_from_the_start_A": 0.01, "guest's_Bader_charge_e": 1.58}, "notes_on_the_results": {"doubts": ["In r²SCAN and PBEsol and LAK and PBEsol+SOC this cell or the clean one lacks the second, refined self-consistent run, so their difference is less sure."]}}, {"guests_per_nm2": 2.87, "guests'_spacing_along_their_rows_and_between_those_A": [4.5, 7.8], "doubts": ["Some of these results are doubtful; see the notes after them."], "results": {"r²SCAN": {"specific_resistance_fOhm_m2": 1.45, "conductance_per_fOhm_m2": 0.3794, "perfect_crystal's_ballistic_conductance_per_fOhm_m2": 0.845, "percent_of_channels_reflected": 55.1, "program's_estimate_of_the_k_sum's_error_in_the_conductance_percent": 0.7}, "PBEsol": {"specific_resistance_fOhm_m2": 1.31, "conductance_per_fOhm_m2": 0.4186, "perfect_crystal's_ballistic_conductance_per_fOhm_m2": 0.931, "percent_of_channels_reflected": 55.0, "program's_estimate_of_the_k_sum's_error_in_the_conductance_percent": 1.0}, "LAK": {"specific_resistance_fOhm_m2": 1.89, "conductance_per_fOhm_m2": 0.3083, "perfect_crystal's_ballistic_conductance_per_fOhm_m2": 0.737, "percent_of_channels_reflected": 58.2, "program's_estimate_of_the_k_sum's_error_in_the_conductance_percent": 0.7}, "PBEsol+SOC": {"specific_resistance_fOhm_m2": 1.58, "conductance_per_fOhm_m2": 0.3518, "perfect_crystal's_ballistic_conductance_per_fOhm_m2": 0.791, "percent_of_channels_reflected": 55.5, "program's_estimate_of_the_k_sum's_error_in_the_conductance_percent": 0.9}}, "clean_boundary's_specific_resistance_fOhm_m2": {"r²SCAN": 1.47, "PBEsol": 1.41, "LAK": 1.67, "PBEsol+SOC": 1.44}, "added_resistance_fOhm_m2": {"r²SCAN": -0.02, "PBEsol": -0.1, "LAK": 0.21, "PBEsol+SOC": 0.14}, "added_as_percent_of_the_clean": {"r²SCAN": -1, "PBEsol": -7, "LAK": 13, "PBEsol+SOC": 9}, "agreement": "The methods disagree on the sign.", "in_r²SCAN": {"guest's_neighbours_within_1.25_times_its_shortest_bonds_A": {"W": [2.91, 2.91, 2.92, 2.92, 2.92, 2.92, 2.92, 2.92, 3.24, 3.24, 3.24, 3.24, 3.27, 3.27]}, "widening_over_the_clean_boundary_A": 0.01, "grains'_slide_from_the_start_A": 0.01, "largest_change_in_a_distance_under_3.5_A_from_the_start_A": 0.06, "guest's_Bader_charge_e": 1.58}, "notes_on_the_results": {"doubts": ["The methods differ by more than twofold on what the guest adds, so its size is unsettled.", "In r²SCAN and PBEsol and LAK and PBEsol+SOC this cell or the clean one lacks the second, refined self-consistent run, so their difference is less sure."]}}, {"guests_per_nm2": 5.75, "guests'_spacing_along_their_rows_and_between_those_A": [4.5, 3.9], "doubts": ["Some of these results are doubtful; see the notes after them."], "results": {"r²SCAN": {"specific_resistance_fOhm_m2": 2.85, "conductance_per_fOhm_m2": 0.2482, "perfect_crystal's_ballistic_conductance_per_fOhm_m2": 0.845, "percent_of_channels_reflected": 70.6, "program's_estimate_of_the_k_sum's_error_in_the_conductance_percent": 0.7}, "PBEsol": {"specific_resistance_fOhm_m2": 2.4, "conductance_per_fOhm_m2": 0.2874, "perfect_crystal's_ballistic_conductance_per_fOhm_m2": 0.93, "percent_of_channels_reflected": 69.1, "program's_estimate_of_the_k_sum's_error_in_the_conductance_percent": 0.8}, "LAK": {"specific_resistance_fOhm_m2": 3.65, "conductance_per_fOhm_m2": 0.1998, "perfect_crystal's_ballistic_conductance_per_fOhm_m2": 0.738, "percent_of_channels_reflected": 72.9, "program's_estimate_of_the_k_sum's_error_in_the_conductance_percent": 0.8}, "PBEsol+SOC": {"specific_resistance_fOhm_m2": 2.45, "conductance_per_fOhm_m2": 0.2697, "perfect_crystal's_ballistic_conductance_per_fOhm_m2": 0.794, "percent_of_channels_reflected": 66.0, "program's_estimate_of_the_k_sum's_error_in_the_conductance_percent": 0.9}}, "clean_boundary's_specific_resistance_fOhm_m2": {"r²SCAN": 1.47, "PBEsol": 1.41, "LAK": 1.67, "PBEsol+SOC": 1.44}, "added_resistance_fOhm_m2": {"r²SCAN": 1.38, "PBEsol": 0.99, "LAK": 1.97, "PBEsol+SOC": 1.01}, "added_as_percent_of_the_clean": {"r²SCAN": 94, "PBEsol": 70, "LAK": 118, "PBEsol+SOC": 70}, "agreement": "All 4 methods with a value have it raise the resistance, by 70% to 118%.", "in_r²SCAN": {"guest's_neighbours_within_1.25_times_its_shortest_bonds_A": {"W": [2.89, 2.89, 2.89, 2.89, 2.89, 2.89, 2.93, 2.93, 3.24, 3.24, 3.24, 3.24, 3.24, 3.24]}, "widening_over_the_clean_boundary_A": -0.04, "grains'_slide_from_the_start_A": 0.01, "largest_change_in_a_distance_under_3.5_A_from_the_start_A": 0.04, "guest's_Bader_charge_e": 1.58}, "notes_on_the_results": {"doubts": ["In r²SCAN and PBEsol and LAK and PBEsol+SOC this cell or the clean one lacks the second, refined self-consistent run, so their difference is less sure."]}}], "the_boundary": {"about": "In r²SCAN, for the clean boundary in the periodic bicrystal. A bond joins atoms within 3.83 Å. An atom is disturbed if its neighbours lie, as a root mean square, over a tenth of the shortest bond from their places in either grain.", "lattice_constants_A": [3.169, 3.169, 3.169], "energy_J_m2": 2.584, "excess_volume_A3_per_A2": 0.36, "repeat's_area_A2": 17.4, "the_boundary's_plane_is": "a mirror", "disturbed_atoms_per_nm2": 28.7, "net_bonds_missing_per_nm2": 23.0, "shortest_distances_A": {"bicrystal": {"W–W": 2.49}, "bulk": {"W–W": 2.74}}}, "structure_at_5.75_guests_per_nm2": {"guest's_place_among_the_atoms_between_counted_from_0": 10, "repeat_in_the_plane_A": [[4.4816, 0.0, 0.0], [2.2408, 3.8812, 0.0]], "lower_crystal": {"fills_the_heights_below_A": 4.291, "vectors_A": [[2.2408, -3.8812, 0.0], [4.4816, 0.0, 0.0], [2.2408, -1.2937, 0.9148]], "atoms_A": [["W", 2.227, 1.3, 7.492]]}, "atoms_between_A": [["W", 2.227, 1.3, 4.741], ["W", 4.468, 0.007, 5.664], ["W", 4.468, 2.594, 6.561], ["W", 2.227, 1.3, 7.487], ["W", 4.468, 0.007, 8.394], ["W", 4.468, 2.594, 9.332], ["W", 2.227, 1.3, 10.206], ["W", 4.468, 0.007, 11.14], ["W", 4.468, 2.594, 12.12], ["W", 2.228, 1.3, 12.777], ["Mg", 4.468, 0.004, 14.071], ["W", 2.228, 1.297, 15.365], ["W", 4.468, 2.59, 16.021], ["W", 4.468, 0.002, 17.002], ["W", 2.228, 1.296, 17.936], ["W", 4.468, 2.589, 18.809], ["W", 4.468, 0.002, 19.748], ["W", 2.227, 1.295, 20.655], ["W", 4.468, 2.589, 21.581], ["W", 4.468, 0.001, 22.478], ["W", 2.227, 1.294, 23.4]], "upper_crystal": {"fills_the_heights_above_A": 23.851, "vectors_A": [[-2.2408, 3.8812, 0.0], [-4.4816, 0.0, 0.0], [-2.2408, 1.2937, 0.9148]], "atoms_A": [["W", 2.227, 1.294, 20.649]]}}, "run_times": ["r²SCAN relaxation between two leads, in our DFT code, 2 runs (37 atoms): 25 to 61 s each on 16 vCPUs (AMD EPYC).", "r²SCAN relaxation of a bicrystal and its third vector, in our DFT code (120 atoms): 17 s on one H100.", "r²SCAN relaxation of a bicrystal and its third vector, in our DFT code (120 atoms): 61 s on 32 vCPUs (AMD EPYC 9755).", "r²SCAN relaxation between two leads, in our DFT code, 2 runs (74 to 148 atoms): 98 to 251 s each on 32 vCPUs (AMD EPYC).", "r²SCAN transmission in our DFT code, 2 runs (106 to 212 atoms): 3,638 to 8,223 s each on 32 vCPUs (Intel Xeon, Intel Xeon 6975P-C).", "PBEsol transmission in our DFT code (212 atoms): 322 s on one H100.", "LAK transmission in our DFT code (212 atoms): 561 s on one H100.", "PBEsol+SOC transmission in our DFT code, 2 runs (106 to 212 atoms): 734 to 2,069 s each on one H100.", "r²SCAN transmission in our DFT code, 2 runs (53 atoms): 352 to 778 s each on 16 vCPUs (AMD EPYC, AMD EPYC 9755).", "PBEsol transmission in our DFT code, 2 runs (53 atoms): 243 to 1,486 s each on 16 vCPUs (AMD EPYC 9755).", "LAK transmission in our DFT code, 2 runs (53 atoms): 334 to 1,389 s each on 16 vCPUs (AMD EPYC, Intel Xeon).", "PBEsol+SOC transmission in our DFT code, 2 runs (53 atoms): 1,162 to 3,595 s each on 32 vCPUs (Intel Xeon).", "r²SCAN relaxation of a bicrystal and its third vector, in our DFT code, 4 runs (30 to 60 atoms): 9 to 95 s each on 16 vCPUs (AMD EPYC, Intel Xeon).", "PBEsol transmission in our DFT code (106 atoms): 1,922 s on 32 vCPUs (Intel Xeon).", "LAK transmission in our DFT code (106 atoms): 2,781 s on 32 vCPUs (AMD EPYC 9755)."]}